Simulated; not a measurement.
{"step": "NH* + O* → OH* + N*", "covered_by": "Si*, 18 in the cell, or 16.1 a nm²", "face": "CoSi₂(111)", "about": "Part of a network of reactions for the thermal atomic layer deposition of CoSi2 on itself. The slab was cut from the crystal at rev-vdW-DF2's lattice (a = 5.349 Å), and is 10.7 Å thick, with its lowest 50% of atoms held and Si outermost. In rev-vdW-DF2 it had the lowest surface energy of 18 endings of 9 low-index faces that aren't polar, each in its smallest cell, at chemical potentials midway between those of the film's equilibria with its two neighbouring solids. In rev-vdW-DF2's tests of this slab with Cl, CO and an adatom, a finer k-mesh than the energies' moved an energy of adsorption by up to 0.02 eV (1.6%), a wider cell (where the site was the same) by 0.01 eV (1.2%), and more held layers by 0.09 eV (7.5%), where the percentages are of those energies' mean size.", "method": "Plane-wave PAW DFT in our DFT code. rev-vdW-DF2 made the structures and vibrations, from starts that learned potentials proposed, and r²SCAN+rVV10, optB88-vdW and RPBE are single points on those structures. optB88-vdW is close kin to rev-vdW-DF2, so their agreement shows little. RPBE has no dispersion, so it binds large fragments too weakly, to the slab and to each other. A star marks what is adsorbed. Energies are electronic, with no zero-point energy unless they say so. PET-MAD ran with D3 dispersion. The slab is Co36Si72, with its lowest 54 atoms held, in a cell of 1.12 nm² by 27.5 Å, with a dipole correction. Its k-mesh is 2×2 shifted for structures and 3×3 shifted for energies, which are extrapolated from a Gaussian smearing of 0.2 eV. Each energy had a search for lower electronic states. rev-vdW-DF2's also tested for a magnet, and the other methods have spin only where it found one. In a bond or a structure the slab's atoms are marked (s) and the layer's (l), and z is from the slab's highest atom under the layer alone. Atoms count as bonded within 1.22 times the sum of their covalent radii plus 0.1 Å, and hollows of different stacking aren't told apart. Wavenumbers are with the slab held still, so by the reduced mass the stretch of a bond to one of its atoms is too low, by up to about half where that atom is much the lighter. The layer is held still too, so the stretch of a heavy atom's bond to one of its light atoms can be several times too low. The layer serves as the surface. Its atoms stay near their places in the lowest arrangement found in which all touch the slab, and none of the slab's moves by over about 1.8 Å. Each energy is taken against that layer alone. Whatever the equation names is added to the whole layer. Whether such a layer would form, or last at a process's temperature, isn't tested here. Each reactant and product is at its lowest found, in a cell of its own with the whole layer.", "the_layer_alone_in_rev-vdW-DF2": {"copies_by_their_bonds": {"Si to 1 Si": 9, "Si to 1 Co and 3 Si": 9}, "contacts_of_bonding_length_between_copies": {"Si–Si": 27}}, "search": "The learned potential PET-MAD began 18 scans and 40 guesses with the bonds half made, and refined the lowest. DFT tried 2 of its lowest paths, and a lower one may exist. Moves between sites are taken to be faster than the step.", "known_errors": ["Against 15 barriers of small molecules on Ru, Rh, Ir and NiAl, derived from measurements (three are those of functionals that match molecular beams, one of them RPBE), the mean absolute error was 0.41 eV (46% of the mean size) in rev-vdW-DF2, 0.50 (55%) in r²SCAN+rVV10, 0.35 (39%) in optB88-vdW and 0.16 (18%) in RPBE. On average rev-vdW-DF2 put the 7 from the gas 0.56 eV (77%) too low, the 5 splittings on the surface 0.29 eV (31%) too low and the 3 recombinations 0.28 eV (22%) too high. In rev-vdW-DF2, 29 differences between them of over 0.2 eV (0.87 on average) were 58% off, and 86% had the right sign. So rev-vdW-DF2 missed our pass mark (0.2 eV and 25%, with differences under 50% off and 85% right in sign). RPBE met it. Trends between faces are barely tested. No measured case had a halogen, a precursor or a large ligand, or was on Mo or a silicide.", "That check is of clean faces. Among spectators only two values were checked, water's binding among O on Ru and CO's barrier to burning among O on Rh (with 0.44 of a layer, against the measured 0.5), and the mean absolute error was 0.18 eV (20% of the mean size) in rev-vdW-DF2, 0.33 (37%) in r²SCAN+rVV10, 0.18 (21%) in optB88-vdW and 0.27 (30%) in RPBE. These are too few for a pass.", "A lower arrangement may exist. A fragment that is no step's reactant has seldom had such a start.", "Of 161 random states and tops on covered faces, a search twice as long from another seed found one lower by over 0.1 eV for 29 (18%), by 1.12 eV at most, and only a higher one for 25. It found one for 1 of the 2 that had none.", "In 14 random cases with no spin in the narrower cells, VASP's r²SCAN+rVV10 gave the saddles' heights over their two ends within 0.008 eV of this program's on average (1.0% of their mean size), and 0.04 eV at worst."], "outcome": "The top is a saddle that was converged on DFT's forces, with a negative curvature along its mode. DFT relaxations from its two sides gave the structures before and after it. Those could stop at 0.05 eV/Å, so either may be a shelf and no true minimum.", "top_above_the_reactants_eV": {"covered": {"rev-vdW-DF2": 0.49, "r²SCAN+rVV10": 0.57, "optB88-vdW": 0.54, "RPBE": 0.33, "range": "0.24 eV, 50% of their mean size (0.08 eV without RPBE)"}, "clean": {"rev-vdW-DF2": 0.59, "r²SCAN+rVV10": 0.72, "optB88-vdW": 0.58, "RPBE": 0.59}}, "top_above_the_products_eV": {"covered": {"rev-vdW-DF2": 0.84, "r²SCAN+rVV10": 0.81, "optB88-vdW": 0.91, "RPBE": 0.73, "range": "0.18 eV, 22% of their mean size (0.10 eV without RPBE)"}, "clean": {"rev-vdW-DF2": 0.22, "r²SCAN+rVV10": 0.57, "optB88-vdW": 0.16, "RPBE": 0.05}}, "reaction_energy_eV": {"covered": {"rev-vdW-DF2": -0.34, "r²SCAN+rVV10": -0.24, "optB88-vdW": -0.37, "RPBE": -0.41, "range": "0.17 eV, 50% of their mean size (0.13 eV without RPBE)", "signs": "agree"}, "clean": {"rev-vdW-DF2": 0.37, "r²SCAN+rVV10": 0.15, "optB88-vdW": 0.42, "RPBE": 0.54}}, "rise_of_the_top_from_the_clean_face_eV": {"rev-vdW-DF2": 0.0, "r²SCAN+rVV10": -0.25, "optB88-vdW": 0.08, "RPBE": 0.09, "range": "0.34 eV, 324% of their mean size (0.33 eV without RPBE)", "signs": "differ"}, "rates": {"about": "By transition-state theory, at kT/h over the highest in free energy of the top and the two sides, with no tunnelling, diffusion or count of equivalent paths. Where two fragments meet, a constant is per site, and is to be multiplied by both coverages. The adsorbate's atoms vibrate harmonically on a rigid slab, with imaginary modes and those under 50 cm⁻¹ raised to that, which understates the entropy of what is loosely bound. They leave out the layer's own vibrations and the entropy of its arrangements.", "°C": [200, 300, 400], "forward": {"rev-vdW-DF2_zero_point_change_to_the_top_eV": -0.13, "rev-vdW-DF2_prefactor_over_the_top_at_300_°C_per_s": "6.4e+12", "log10_rate_constant_per_s": {"rev-vdW-DF2": [8.9, 9.6, 10.1], "r²SCAN+rVV10": [8.1, 9.0, 9.6], "optB88-vdW": [8.4, 9.2, 9.7], "RPBE": [10.7, 11.1, 11.3], "range": [2.6, 2.1, 1.7], "range_without_RPBE": [0.8, 0.6, 0.5]}}, "backward": {"rev-vdW-DF2_zero_point_change_to_the_top_eV": -0.09, "rev-vdW-DF2_prefactor_over_the_top_at_300_°C_per_s": "1.6e+12", "log10_rate_constant_per_s": {"rev-vdW-DF2": [4.2, 5.6, 6.6], "r²SCAN+rVV10": [4.5, 5.9, 6.8], "optB88-vdW": [3.5, 5.0, 6.0], "RPBE": [5.4, 6.5, 7.4], "range": [1.9, 1.5, 1.4], "range_without_RPBE": [1.0, 0.9, 0.8]}}}, "in_rev-vdW-DF2": {"apart": {"NH*": "N to 2 Si", "O*": "O to 2 Si", "N*": "N to 4 Si", "OH*": "O to 1 Si"}, "along_the_path": {"before": {"eV_against_the_top_on_the_structures_mesh": -0.21, "parting_N1–H2_Å": 1.04, "forming_H2–O3_Å": 1.99, "bonded": "N to 2 Si; O to 1 Si"}, "top": {"eV_against_the_top_on_the_structures_mesh": 0.0, "parting_N1–H2_Å": 1.27, "forming_H2–O3_Å": 1.25, "bonded": "N to 2 Si; O to 1 Si"}, "after": {"eV_against_the_top_on_the_structures_mesh": -0.26, "parting_N1–H2_Å": 2.18, "forming_H2–O3_Å": 0.98, "bonded": "N to 2 Si; O to 1 Si"}}, "at_the_top": {"bonds_to_the_slab_Å": {"N1–Si(l)": [1.68, 1.75], "O3–Si(l)": [1.6]}, "own_bonds_Å": {"N1–H2": 1.27, "H2–O3": 1.25}, "bader_charge_e": -2.86, "bader_charges_e": {"N1": -2.01, "H2": 0.55, "O3": -1.4}, "work_function_eV": {"the_layer_alone": 5.13, "with_it": 5.39}, "wavenumbers_cm-1": "1173i 156 190 373 599 779 849 1091 1488", "structure_Å": "N1 0.00 0.00 2.93; H2 0.71 -0.69 3.73; O3 1.45 -1.64 4.07; Si(l) -0.08 1.57 2.36; Si(l) -0.25 -1.12 1.60; Si(l) 1.89 -2.18 2.62"}}, "notes_on_the_results": {"doubts": ["N* moves an atom of the slab or the layer by 0.86 Å, so it doesn't simply lie on the face as that was cut.", "N* on the clean face moves an atom of the slab by 0.81 Å, so it doesn't simply lie on the face as that was cut."]}, "run_times": ["a search for a fragment's layers with the learned potential PET-MAD (134 atoms): 4,875 s on 16 vCPUs (AMD EPYC).", "anneals by molecular dynamics, and relaxations with a learned potential, and not DFT (126 atoms): 145 s on one shared H100.", "relaxations with a learned potential, and not DFT (126 atoms): 2 s on one shared H100.", "rev-vdW-DF2 relaxation of a slab in our DFT code, 3 runs (126 atoms): 55 to 87 s each on 16 vCPUs (AMD EPYC, Intel Xeon).", "rev-vdW-DF2 single point on a slab in our DFT code, with a search for lower electronic states, 3 runs (126 to 129 atoms): 25 to 416 s each on 16 vCPUs (AMD EPYC).", "a search for a fragment's poses with the learned potential PET-MAD (128 atoms): 239 s on 16 vCPUs (AMD EPYC).", "a search for a step's saddles with the learned potential PET-MAD (129 atoms): 3,857 s on 16 vCPUs (Intel Xeon).", "rev-vdW-DF2 search for a saddle and its ends in our DFT code, with the learned potential PET-MAD choosing the steps (129 atoms): 814 s on 16 vCPUs (Intel Xeon).", "r²SCAN+rVV10 single point on a slab in our DFT code, with a search for lower electronic states, 2 runs (126 to 129 atoms): 188 to 285 s each on 16 vCPUs (AMD EPYC).", "optB88-vdW single point on a slab in our DFT code, with a search for lower electronic states, 2 runs (126 to 129 atoms): 57 to 59 s each on 16 vCPUs (AMD EPYC).", "RPBE single point on a slab in our DFT code, with a search for lower electronic states, 2 runs (126 to 129 atoms): 60 to 86 s each on 16 vCPUs (AMD EPYC, Intel Xeon).", "rev-vdW-DF2 force constants of an adsorbate by finite differences in our DFT code (129 atoms): 636 s on 16 vCPUs (Intel Xeon)."]}